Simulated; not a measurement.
{"formula": "C8H16N4O5", "space_group": "P2_1", "property": "band gap", "method": {"name": "HSE06, without phonons or spin–orbit coupling, but for the values that name the coupling", "program": "dft", "known_error": "In our tests on crystals of molecules or rare-gas atoms, HSE06's gap was 2 to 4.6 eV narrower than our G₀W₀'s and 3.8 narrower than one measured band gap, though 0.3 above one edge of absorption."}, "notes": ["Coordinates of k are in the reciprocal axes of the conventional cell."], "structure": {"cell": {"a": 5.972, "b": 7.171, "c": 12.685, "beta": 100.52}, "sites": [["C", "2a", 0.0224, 0, 0.3401], ["C", "2a", 0.0662, 0.3351, 0.7339], ["C", "2a", 0.1593, 0.574, 0.2167], ["C", "2a", 0.2032, 0.9204, 0.5383], ["C", "2a", 0.205, 0.9465, 0.4311], ["C", "2a", 0.2791, 0.3926, 0.8151], ["C", "2a", 0.3659, 0.5276, 0.1678], ["C", "2a", 0.4534, 0.3686, 0.483], ["H", "2a", 0.0571, 0.6723, 0.9569], ["H", "2a", 0.0651, 0.937, 0.5818], ["H", "2a", 0.0806, 0.1111, 0.2921], ["H", "2a", 0.1208, 0.5583, 0.6283], ["H", "2a", 0.1216, 0.2238, 0.6852], ["H", "2a", 0.1421, 0.2283, 0.9868], ["H", "2a", 0.2213, 0.8466, 0.189], ["H", "2a", 0.2087, 0.9408, 0.9892], ["H", "2a", 0.275, 0.3332, 0.4696], ["H", "2a", 0.3275, 0.549, 0.0813], ["H", "2a", 0.3127, 0.2422, 0.1601], ["H", "2a", 0.4463, 0.848, 0.019], ["H", "2a", 0.4252, 0.8099, 0.8481], ["H", "2a", 0.4899, 0.9255, 0.3498], ["H", "2a", 0.5066, 0.6189, 0.2009], ["H", "2a", 0.4939, 0.3209, 0.2751], ["O", "2a", 0.0471, 0.4522, 0.2514], ["O", "2a", 0.1012, 0.1413, 0.0406], ["O", "2a", 0.2818, 0.3689, 0.9135], ["O", "2a", 0.2968, 0.8333, 0.9713], ["O", "2a", 0.4437, 0.4551, 0.7766], ["N", "2a", 0.113, 0.7578, 0.2171], ["N", "2a", 0.4172, 0.8712, 0.591], ["N", "2a", 0.4259, 0.912, 0.4197], ["N", "2a", 0.4402, 0.3345, 0.1909]], "relaxed_in": "r²SCAN+rVV10", "starting_structure": "a measured one from the Crystallography Open Database"}, "values": {"band_gap_eV": 5.68, "gap_type": "direct", "valence_top_at": "zone-boundary point k = (0.5, 0, 0)", "conduction_bottom_at": "zone-boundary point k = (0.5, 0, 0)", "least_direct_gap_eV": 5.68, "band_gap_with_spin_orbit_eV": 5.68}, "ground_state": {"method": "r²SCAN+rVV10", "program": "dft", "energy_above_hull_meV_per_atom": 121, "band_gap_eV": 4.75, "magnetic_order": "none"}, "notes_on_the_results": {"notes": ["Spin–orbit coupling doesn't change the gap in r²SCAN on this structure, and so is taken not to change HSE06's."]}, "run_times": {"this_property": ["HSE06 single point with band energies (66 atoms, 18 k-points, bands at 6 k-points): 61 s on 16 vCPUs (Intel Xeon).", "r²SCAN single point, 2 runs (66 atoms): 17 s (24 k-points) and 19 s (72 k-points) on 16 vCPUs.", "r²SCAN single point with band energies, 3 runs (66 atoms, 24 k-points): from 22 s (bands at 19 k-points) to 34 s (bands at 55 k-points) on 16 vCPUs (Intel Xeon), summing to 89 s.", "r²SCAN+SOC single point with band energies (66 atoms, 24 k-points, with a search for the band edges over many further k-points): 3.1 min on 16 vCPUs (Intel Xeon).", "Together these used 1.7 vCPU-hours.", "Of these, the runs added for a study of the band edges with spin–orbit coupling (methods run: r²SCAN, r²SCAN+SOC) used 84 vCPU-minutes.", "A calculation may also rest on runs that weren't added for it."]}}